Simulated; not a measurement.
{"formula": "NiMnF6", "space_group": "R-3", "property": "Raman spectrum", "method": {"name": "harmonic modes at Γ, from force constants by displacements in r²SCAN+U, and Raman tensors by perturbation theory in PBEsol, with Placzek's formula for a powder's areas at 532 nm and 300 K, off resonance", "program": "The DFT code, with our own scripts for the modes, their symmetries and their areas", "known_error": "In our tests on 11 magnets with a gap, ten of them with a U, half of 62 measured Raman lines were met within 1.2%, and nine in ten within 3.8%."}, "notes": ["Strongest means of largest area. Widths aren't calculated, and a narrow line may stand taller.", "At third order the DFT code takes a magnet only in a GGA without a U, whose gap is usually far too narrow, and the response may then be several times too large. So the lines' areas, the permittivity and any longitudinal frequency are unsettled, and nothing that rests on them counts as a value.", "Only a few kinds of bond are examined in naming a mode's motion, so it may also stretch others.", "Scattering by magnons is left out.", "The remaining notes are on the crystal's structure and ground state.", "In our tests on five chlorides and bromides, the gap in r²SCAN with a U was up to 1.5 eV too narrow. We have tested no fluoride, whose gap may be several eV too narrow.", "r²SCAN+U can choose the wrong magnetic order, or give one to a crystal that really has none."], "caution": "Some of these results are doubtful; see the notes after them.", "structure": {"cell": {"a": 4.906, "c": 13.204}, "sites": [["Ni", "3a", 0, 0, 0], ["Mn", "3b", 0, 0, 0.5], ["F", "18f", 0.0184, 0.3796, 0.2461]], "relaxed_in": "r²SCAN+U (U = 2.4 eV on Ni and 1.7 eV on Mn)", "starting_structure": "a calculated one from the Materials Cloud three-dimensional crystals database, as copied in the data set Massive Atomic Diversity"}, "values": {"lines_allowed_by_symmetry": 6, "strongest_line_cm-1": null, "strongest_line_percent_of_area": null, "strongest_line_efficiency_1e-9_per_cm_per_sr": null, "total_efficiency_1e-9_per_cm_per_sr": null, "lines": [{"frequency_cm-1": 144, "symmetry": "Eg", "area_percent_of_strongest": null, "kinetic_energy_and_motion": "F 100%"}, {"frequency_cm-1": 220, "symmetry": "Ag", "area_percent_of_strongest": null, "kinetic_energy_and_motion": "F 100%"}, {"frequency_cm-1": 307, "symmetry": "Ag", "area_percent_of_strongest": null, "kinetic_energy_and_motion": "F 100%"}, {"frequency_cm-1": 327, "symmetry": "Eg", "area_percent_of_strongest": null, "kinetic_energy_and_motion": "F 100%"}, {"frequency_cm-1": 513, "symmetry": "Eg", "area_percent_of_strongest": null, "kinetic_energy_and_motion": "F 100%; stretches Mn–F"}, {"frequency_cm-1": 616, "symmetry": "Ag", "area_percent_of_strongest": null, "kinetic_energy_and_motion": "F 100%; stretches Mn–F"}], "optical_modes_by_where_symmetry_allows_them": {"Raman": "3Ag + 3Eg", "infrared": "4Au + 4Eu"}, "mean_electronic_permittivity_in_PBEsol": null}, "ground_state": {"method": "r²SCAN+U", "program": "dft", "energy_above_hull_meV_per_atom": 0, "magnetic_order": "ferromagnetic"}, "notes_on_the_results": {"notes": ["By the unsettled areas, the line of largest area, at 616 cm⁻¹ and of symmetry Ag, has an efficiency of 12336 × 10⁻⁹ per cm and steradian, and 64% of the area of all the lines. Together, they have 19330 × 10⁻⁹ per cm and steradian.", "In the vibration at 616 cm⁻¹, with the largest move of an atom taken as 0.1 Å, the first-order changes of length include +0.10 Å for Mn–F (1.82 Å long) and −0.09 Å for Ni–F (1.99 Å long).", "With a least direct gap of only 1.02 eV in PBEsol, the Raman strengths are rough, and in our test a gap of 1.2 eV gave ZnO the wrong strongest line. They grow fast as a gap narrows, so any error in the gap shows in them, and a laser of 2.33 eV that is near the real gap, or above it, gives other strengths, by resonance.", "A separate calculation of its harmonic spectrum, by frozen waves, found no imaginary mode at its own wavevectors."]}, "run_times": {"this_property": ["r²SCAN+U finite-difference Γ-point phonons with their ground state (8 atoms, 196 k-points, spin-polarised): 2.6 min on 16 vCPUs (AMD EPYC).", "PBEsol single point, 3 runs (8 atoms, spin-polarised): from 4 s (100 k-points) to 11 s (432 k-points) on 4 vCPUs, summing to 22 s.", "PBEsol DFPT Raman tensors and χ⁽²⁾ with their ground state (8 atoms, 5×5×5 k-mesh, 8×8×8 k-mesh for the field's response in a reduced basis, spin-polarised): 8.4 min on 16 vCPUs (Intel Xeon).", "PBEsol single point with band energies (8 atoms, 432 k-points, bands at 248 k-points, spin-polarised): 7 s on 16 vCPUs (AMD EPYC).", "PBEsol single point with band energies (8 atoms, 432 k-points, bands at 71 k-points, spin-polarised): 11 s on 4 vCPUs (AMD EPYC).", "Together these used 3.0 vCPU-hours."]}}